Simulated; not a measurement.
{"material": "amorphous C₄₀Si₂₅N₁₉H₁₆ at 2.214 g/cm³", "family": "covalent amorphous films", "design": {"base": "C", "second": "Si", "second_percent": 25, "third": "N", "third_percent": 19, "fourth": "H", "fourth_percent": 16, "packing": 79}, "nominal_atomic_percent": {"C": 40.0, "H": 16.0, "N": 19.0, "Si": 25.0}, "method": "One cell of this glass, which learned potentials quenched from the melt and DFT then relaxed. One cell's values scatter about the glass's. Springs hindered gas molecules from forming while it was hot, and where there is Si they also hinder any O from bonding to C or H. The density is an input. So fast a quench leaves far more dangling bonds than a real film has, and the composition may really crystallise or unmix. VASP then calculated the cells in r²SCAN+rVV10 at one k-point, without spin. A cell counts as relaxed if no force is over 0.15 eV/Å. A learned potential proposes how the ions follow a strain or a field, and directions in which it slides are pinned. That can leave one cell's modulus a fifth too high. The moduli are Voigt's averages, an upper bound. Neighbours are counted within 0.4 Å of the sum of their covalent radii but not across four-membered rings, and their means are over the atoms other than hydrogen. The mean bond length averages each kind of bond's median, and leaves out bonds to hydrogen. The formation energy is from the elements' crystals and molecules, whose runs had their own cutoff and k-meshes, with no correction. The electrons' responses are plain r²SCAN's. The spectrum is of independent electrons on a finer mesh, with the empty bands raised by HSE06's shift. The index is at 633 nm, from ε∞ in a finite field, with that spectrum's dispersion. A defect's absorption can pull a cell's index below √ε∞.", "check_against_measurements": {"summary": "Against measurements on deposited films, at their measured densities, this method's mean error, and its root-mean-square error in a change, were: Young's modulus 15% high and 31% (9 cases, and 4 with no value); index 31% high and 76% (10 cases, and 7 with no value); dielectric constant κ 4% low and 23% (13 cases, and 1 with no value). Over amorphous materials of all sorts, they were 1% high and 2% for 50 bond lengths, and 1% high and 13% for 53 coordination numbers. The index did no better than predicting no change. No formation energy or thermal conductivity was compared.", "properties": {"Young's modulus": {"bar": "missed, with an error in a change of 31%, against a bar of 22% and 143% for predicting no change", "least_change_taken_as_resolved": "37%"}, "dielectric constant κ": {"bar": "missed, with an error in a change of 23%, against a bar of 15% and 40% for predicting no change", "least_change_taken_as_resolved": "27%"}, "mean bond length": {"bar": "missed, with an error in a change of 2.7% among films, against a bar of 2% and 22% for predicting no change", "least_change_taken_as_resolved": "4%"}, "mean coordination number": {"bar": "missed, with an error in a change of 13% (15% among films), against a bar of 10% and 69% for predicting no change", "least_change_taken_as_resolved": "17%"}}, "failed": {"refractive index": "an error in a change of 76%, against a bar of 3.5% and 18% for predicting no change"}}, "atoms_in_the_cell": {"C": 46, "H": 19, "N": 21, "Si": 29}, "density_g_per_cm3": 2.214, "youngs_modulus_gpa": 154.439, "mean_coordination": 3.365, "mean_bond_length_angstrom": 1.726, "formation_energy_ev_per_atom": -0.075, "pressure_gpa": -2.244, "bulk_modulus_gpa": 95.339, "shear_modulus_gpa": 62.779, "hse06_gap_between_levels_at_gamma_ev": 0.151, "failures": ["It gave no response to a field. Its gap in r²SCAN is under 0.25 eV, which is too narrow for a finite field."], "structure_from_the_learned_potential": {"cubic_cell_side_angstrom": 10.801, "positions_angstrom": {"C": [[3.091, 0.26, 7.073], [6.284, 2.979, 3.192], [3.584, 1.397, 5.149], [6.136, 10.731, 3.455], [6.762, 8.464, 2.859], [10.37, 7.866, 5.677], [9.753, 4.433, 1.892], [3.229, 6.497, 6.419], [1.002, 4.835, 4.115], [5.706, 3.72, 7.758], [8.972, 2.393, 6.206], [9.21, 9.7, 8.932], [10.263, 10.431, 6.243], [1.92, 7.226, 6.526], [4.701, 8.487, 1.353], [2.462, 1.008, 6.027], [1.912, 4.744, 1.138], [6.185, 0.411, 1.985], [4.772, 0.734, 5.6], [6.17, 8.239, 1.644], [7.502, 0.804, 1.311], [5.627, 6.853, 5.923], [10.298, 2.3, 7.058], [5.926, 5.017, 0.384], [8.741, 3.685, 1.402], [5.904, 0.962, 4.611], [4.528, 4.949, 0.734], [9.863, 9.133, 6.255], [3.967, 2.285, 4.101], [0.307, 10.071, 1.377], [8.467, 7.628, 1.575], [5.04, 3.089, 10.152], [5.006, 0.689, 1.388], [4.872, 3.157, 8.632], [6.308, 9.447, 3.828], [3.982, 3.879, 0.077], [7.26, 7.793, 0.687], [3.316, 3.009, 3.121], [4.371, 6.665, 5.493], [0.026, 9.045, 0.57], [8.14, 7.981, 2.861], [6.278, 3.846, 10.564], [1.042, 7.437, 5.487], [4.532, 0.134, 6.826], [2.515, 3.797, 10.763], [5.459, 2.222, 3.947]], "H": [[6.3, 9.23, 4.894], [6.38, 6.809, 5.137], [4.002, 2.651, 8.221], [8.293, 1.577, 6.463], [3.973, 3.19, 2.273], [5.493, 3.632, 6.697], [4.604, 9.478, 0.902], [5.902, 3.9, 2.759], [8.409, 3.312, 6.383], [6.612, 4.235, 8.047], [0.318, 9.958, 2.459], [4.102, 0.534, 1.972], [8.284, 0.075, 1.564], [9.498, 0.188, 6.776], [3.681, 6.464, 7.402], [4.22, 6.478, 4.44], [7.465, 8.63, 10.788], [0.493, 0.271, 1.002], [6.869, 1.072, 5.111]], "N": [[8.902, 0.227, 9.148], [1.855, 4.159, 7.814], [3.159, 0.859, 9.912], [5.761, 6.896, 9.062], [0.01, 7.331, 2.963], [1.252, 4.365, 5.465], [1.505, 9.221, 8.878], [10.66, 7.369, 8.877], [4.189, 9.169, 8.896], [4.002, 7.537, 0.491], [8.468, 2.485, 9.544], [6.066, 0.441, 9.465], [8.132, 7.099, 7.268], [9.996, 5.189, 7.336], [9.07, 5.789, 4.645], [0.218, 4.905, 9.838], [2.818, 7.001, 2.795], [8.363, 5.521, 9.822], [6.732, 9.108, 7.536], [0.488, 1.633, 9.738], [2.657, 6.55, 9.232]], "Si": [[3.528, 8.624, 2.94], [9.857, 5.829, 8.955], [2.738, 4.55, 6.35], [1.853, 3.887, 2.786], [6.884, 6.357, 10.345], [9.591, 2.262, 4.393], [4.819, 1.195, 10.431], [1.515, 7.562, 8.332], [4.172, 7.536, 9.588], [9.972, 4.511, 3.791], [9.327, 6.338, 6.279], [1.381, 6.718, 3.779], [8.457, 8.817, 7.523], [0.162, 5.296, 0.717], [8.093, 3.859, 10.431], [7.933, 2.346, 2.494], [10.317, 7.43, 1.316], [6.419, 7.365, 7.503], [5.525, 10.117, 8.173], [0.55, 1.114, 5.863], [2.819, 10.278, 8.731], [9.478, 7.4, 4.014], [10.723, 8.988, 9.546], [3.292, 6.154, 1.336], [1.898, 4.922, 9.337], [1.954, 2.055, 10.165], [7.63, 0.985, 10.047], [9.884, 1.706, 8.87], [0.346, 3.961, 6.938]]}}, "structure_relaxed_by_dft": {"cubic_cell_side_angstrom": 10.801, "positions_angstrom": {"C": [[3.092, 0.276, 7.063], [6.297, 2.968, 3.224], [3.582, 1.365, 5.124], [6.145, 10.708, 3.471], [6.737, 8.455, 2.845], [10.358, 7.87, 5.655], [9.749, 4.448, 1.891], [3.237, 6.508, 6.409], [0.985, 4.819, 4.122], [5.726, 3.667, 7.731], [8.938, 2.403, 6.244], [9.223, 9.685, 8.936], [10.238, 10.427, 6.223], [1.918, 7.239, 6.51], [4.663, 8.513, 1.338], [2.454, 0.983, 6.002], [1.908, 4.752, 1.13], [6.188, 0.395, 2.006], [4.789, 0.718, 5.601], [6.138, 8.263, 1.625], [7.502, 0.813, 1.332], [5.631, 6.868, 5.899], [10.284, 2.297, 7.067], [5.922, 5.02, 0.392], [8.733, 3.686, 1.394], [5.924, 0.938, 4.623], [4.526, 4.949, 0.757], [9.845, 9.123, 6.227], [3.985, 2.262, 4.104], [0.449, 10.043, 1.437], [8.452, 7.671, 1.526], [5.034, 3.104, 10.142], [5.003, 0.685, 1.42], [4.875, 3.158, 8.625], [6.296, 9.421, 3.84], [3.977, 3.9, 0.065], [7.236, 7.842, 0.655], [3.345, 3.037, 3.135], [4.375, 6.673, 5.471], [0.094, 9.057, 0.596], [8.113, 7.973, 2.829], [6.274, 3.862, 10.547], [1.04, 7.451, 5.473], [4.546, 0.148, 6.833], [2.509, 3.801, 10.765], [5.468, 2.199, 3.963]], "H": [[6.269, 9.182, 4.902], [6.393, 6.819, 5.114], [3.977, 2.675, 8.238], [8.249, 1.598, 6.527], [4.005, 3.205, 2.285], [5.505, 3.585, 6.668], [4.576, 9.488, 0.841], [5.904, 3.893, 2.798], [8.399, 3.336, 6.443], [6.659, 4.146, 8.008], [0.469, 9.899, 2.521], [4.09, 0.52, 1.998], [8.3, 0.084, 1.56], [9.468, 0.182, 6.756], [3.696, 6.477, 7.395], [4.222, 6.472, 4.418], [7.409, 8.678, 10.746], [0.702, 0.242, 1.085], [6.895, 1.059, 5.117]], "N": [[8.876, 0.207, 9.132], [1.856, 4.154, 7.82], [3.163, 0.852, 9.914], [5.749, 6.893, 9.047], [10.78, 7.32, 2.947], [1.27, 4.35, 5.471], [1.512, 9.226, 8.867], [10.662, 7.386, 8.886], [4.193, 9.17, 8.892], [3.991, 7.528, 0.473], [8.46, 2.47, 9.541], [6.05, 0.446, 9.48], [8.129, 7.09, 7.261], [10.019, 5.202, 7.341], [9.063, 5.768, 4.64], [0.208, 4.913, 9.848], [2.795, 7.026, 2.79], [8.356, 5.529, 9.815], [6.737, 9.11, 7.554], [0.487, 1.591, 9.733], [2.646, 6.546, 9.225]], "Si": [[3.47, 8.674, 2.913], [9.857, 5.846, 8.959], [2.735, 4.599, 6.366], [1.912, 3.936, 2.806], [6.87, 6.365, 10.337], [9.551, 2.265, 4.415], [4.81, 1.194, 10.465], [1.511, 7.57, 8.319], [4.162, 7.537, 9.573], [9.957, 4.496, 3.779], [9.333, 6.329, 6.272], [1.354, 6.718, 3.768], [8.456, 8.813, 7.509], [0.142, 5.318, 0.728], [8.094, 3.859, 10.421], [7.945, 2.362, 2.511], [10.303, 7.457, 1.296], [6.417, 7.367, 7.493], [5.533, 10.127, 8.187], [0.531, 1.11, 5.861], [2.821, 10.286, 8.733], [9.435, 7.385, 3.996], [10.749, 9.014, 9.571], [3.275, 6.165, 1.327], [1.889, 4.922, 9.342], [1.945, 2.04, 10.174], [7.624, 0.973, 10.057], [9.875, 1.694, 8.873], [0.343, 3.95, 6.945]]}}, "run_times": ["melt and quenches on learned NEPs in LAMMPS, and an anneal on PET-MAD-S 1.6, 6 runs (113 to 115 atoms): 5,341 to 6,718 s each on 4 vCPUs (AMD EPYC).", "r²SCAN+rVV10 relaxation in VASP, 6 runs (113 to 115 atoms): 482 to 1,259 s each on 16 vCPUs (AMD EPYC, Intel Xeon).", "r²SCAN response to a field in VASP, with no result, 3 runs: 81 to 86 s each on 16 vCPUs (AMD EPYC).", "r²SCAN+rVV10 elastic constants in VASP, 6 runs (113 to 115 atoms): 1,056 to 1,531 s each on 16 vCPUs (AMD EPYC, Intel Xeon).", "HSE06 levels in VASP, 4 runs (113 to 115 atoms): 101 to 910 s each on 16 vCPUs (AMD EPYC).", "r²SCAN optical spectrum in VASP, 4 runs (113 to 115 atoms): 612 to 961 s each on 16 vCPUs (AMD EPYC).", "r²SCAN response to a field in VASP (113 atoms): 2,004 s on 16 vCPUs (AMD EPYC).", "r²SCAN+rVV10 force constants in VASP (113 atoms): 845 s on 16 vCPUs (AMD EPYC)."]}